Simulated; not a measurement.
{"formula": "Rb2LiVI6", "space_group": "C2/m", "property": "altermagnetism and spin splitting", "method": {"name": "r²SCAN+U+rVV10 (U = 1 eV on V)", "program": "dft", "known_error": "Its classing of a given order agreed with a second analysis for all 137 antiferromagnets in our tests, so it is as sure as the calculated order and structure."}, "notes": ["These values belong to the calculated collinear order, which may well not be the real one, and another order would have others.", "The values leave out spin–orbit coupling.", "The remaining notes are on the crystal's structure and ground state.", "In our tests on five chlorides and bromides, the gap in r²SCAN with a U was up to 1.5 eV too narrow.", "With spin–orbit coupling a gap in r²SCAN+U+rVV10 is usually too narrow, so it needn't be nearer the real one than the gap without.", "r²SCAN+U+rVV10 can choose the wrong magnetic order, or give one to a crystal that really has none."], "caution": "The crystal's structure or ground state is in some doubt; see the notes after the results.", "structure": {"cell": {"a": 13.736, "b": 8.005, "c": 8.257, "beta": 125.86}, "sites": [["Rb", "4i", 0.2514, 0, 0.7513], ["Li", "2a", 0, 0, 0], ["V", "2d", 0, 0.5, 0.5], ["I", "4i", 0.255, 0, 0.1895], ["I", "8j", 0.0357, 0.2553, 0.2994]], "relaxed_in": "r²SCAN+U+rVV10 (U = 1 eV on V)", "starting_structure": "a calculated one from the Alexandria database"}, "values": {"is_altermagnet": false, "largest_spin_moment_within_a_sphere_μB": 2.01}, "ground_state": {"method": "r²SCAN+U+rVV10", "program": "dft", "energy_above_hull_meV_per_atom": 36, "magnetic_order": "antiferromagnetic", "kind_of_order_is_decided_in_this_method": false}, "notes_on_the_results": {"notes": ["In the calculated order, spins are parallel out to 8.01 Å, and opposed in all of the V–V pairs at 8.06 Å and in all at 8.26 Å. The real crystal's pattern can be another.", "It isn't an altermagnet, since a translation takes one spin's atoms to the other's, which makes the two spins' bands the same at every k-point. None of the orders that were searched is one.", "The remaining notes are on the crystal's structure and ground state.", "The magnetic order is undecided, since the lowest states are too close to rank with confidence. The spins lie 7.9 Å or more apart and hardly couple, so they would be paramagnetic at all but the lowest temperatures.", "The ground state's band edges weren't searched for again with spin–orbit coupling, so its gap with that may be too wide."]}}